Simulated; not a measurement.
{"property": "energy of a planar fault", "host": "GaN", "host_structure": "wurtzite", "fault": "extrinsic stacking fault on (0 0 0 1)", "series": ["The extrinsic stacking fault on (0 0 0 1) in wurtzite crystals", "Planar faults in wurtzite GaN"], "definition": "The energy is the excess over the perfect crystal, for each unit of the fault's area.", "method": "r²SCAN, with plane waves and PAW, in a periodic cell of 42 atoms with no vacuum, and one fault in its 54 Å. The stacking defines the structure, so none was searched for. The atoms and the cell relaxed along the normal, keeping the threefold symmetry. The plane waves faded out smoothly about a cutoff of 510 eV, with Gaussian smearing of 0.01 eV, and energies are taken to zero width. It was relaxed on 9×9×1 k-points, and its energy is on 14×14×1. The DFT code's search for lower electronic states ran on each final structure, and included magnetic ones. HSE06, PBEsol and LDA repeated it as single points on r²SCAN's structures, at 480, 480 and 480 eV. The structures were scaled by 1.000 for PBEsol and 0.991 for LDA, which brings the pure host to that functional's own volume. HSE06 took the coarser mesh, and its energies add r²SCAN's change from that to the finer one. TASK gave band edges alone. There is no spin–orbit coupling, and no vibration or temperature. Neighbours are listed out to 2.37 Å, or to 1.22 times the nearest one's distance if that is more.", "known_errors": "Against measured intrinsic, I2 and single Shockley faults in 20 semiconductors, the median error was 10% (6 mJ/m²) in r²SCAN, 11% in HSE06, 18% in PBEsol and 29% in LDA. r²SCAN missed by a factor of 1.7 to 4.6 in ZnO, where it was low, and in GaN, InN, BeO, ZnS and ZnSe, where it was high. Other stackings' energies weren't checked. Cells half as long again moved 14 faults' energies by 1.2 mJ/m² (0.5%) on average, and at most by 9 (2.5%).", "fault_energy_mJ_per_m2": {"r2SCAN": 79.5, "HSE06": 107, "PBEsol": 66.1, "LDA": 62.0}, "agreement": "The methods agree on the sign. They span 45, or 57% of their mean size.", "band_edges": {"about": "These are one-electron levels of the repeated cell, with no exciton. Each shift is from the perfect crystal's edge, aligned by the atoms' potentials midway between faults, and a narrowing over the gap means that the bands overlap. r²SCAN looked for the edges at the crystal's valleys and along lines of the plane's zone, and the other functionals took its best k-points, which are in the cell's first two reciprocal vectors. A share is a level's within 8 Å of a fault's middle, where 29% of the atoms lie. A level that the fault binds weakly or repels depends on the faults' spacing, and on the field that their steps of potential leave between them. A shift away from the gap comes from the repetition, and a lone fault has none. Against 12 measured falls of an exciton's energy at stacking faults, HSE06's narrowing had a median error of 23% (0.03 eV). It was within 15% for six of seven faults in 4H-SiC and 78% too large for the (4,1) fault, and 31 to 52% too small in GaN, ZnO and GaAs. Other boundaries' levels weren't checked. Cells half as long again moved five narrowings by 0.02 eV (14%) on average, and more than doubled 3C-SiC's, which is polar.", "HSE06": {"perfect_gap_eV": 3.214, "narrowing_eV": 0.13, "last_filled_level": {"shift_eV": 0.067, "share_near_a_fault": 0.4, "k_in_the_plane": [0.0, 0.0]}, "first_empty_level": {"shift_eV": -0.062, "share_near_a_fault": 0.46, "k_in_the_plane": [0.0, 0.0]}}, "r2SCAN": {"perfect_gap_eV": 2.367, "narrowing_eV": 0.118, "last_filled_level": {"shift_eV": 0.063, "share_near_a_fault": 0.4, "k_in_the_plane": [0.0, 0.0]}, "first_empty_level": {"shift_eV": -0.054, "share_near_a_fault": 0.44, "k_in_the_plane": [0.0, 0.0]}}, "TASK": {"perfect_gap_eV": 3.11, "narrowing_eV": 0.151, "last_filled_level": {"shift_eV": 0.077, "share_near_a_fault": 0.42, "k_in_the_plane": [0.0, 0.0]}, "first_empty_level": {"shift_eV": -0.074, "share_near_a_fault": 0.49, "k_in_the_plane": [0.0, 0.0]}}, "agreement_on_the_narrowing": "The methods agree on the sign. They span 0.033, or 25% of their mean size."}, "rise_in_an_electron's_potential_energy_across_the_fault_towards_the_cation_face_eV": {"r2SCAN": -0.287, "HSE06": -0.306, "PBEsol": -0.267, "LDA": -0.265}, "at_the_fault_r2SCAN": {"energy_for_each_cell_of_the_plane_meV": 43.5, "area_of_that_cell_ang2": 8.78, "on_the_coarser_mesh_mJ_per_m2": 79.5, "expansion_along_the_normal_ang": 0.013, "before_relaxing_mJ_per_m2": 80.2, "layers_by_cubic_or_hexagonal_stacking": "hhhhhhhhhccchhhhhhhhh", "nearest_inequivalent_atoms": [{"element": "N", "height_ang": -4.21, "stacking": "hexagonal", "neighbours_ang": "3 Ga at 1.946, 1 Ga at 1.953", "bader_charge_e": -1.66}, {"element": "Ga", "height_ang": -3.57, "stacking": "cubic", "neighbours_ang": "3 N at 1.946, 1 N at 1.955", "bader_charge_e": 1.66}, {"element": "N", "height_ang": -1.62, "stacking": "cubic", "neighbours_ang": "3 Ga at 1.947, 1 Ga at 1.955", "bader_charge_e": -1.66}, {"element": "Ga", "height_ang": -0.98, "stacking": "cubic", "neighbours_ang": "3 N at 1.947, 1 N at 1.954", "bader_charge_e": 1.66}, {"element": "N", "height_ang": 0.98, "stacking": "cubic", "neighbours_ang": "3 Ga at 1.947, 1 Ga at 1.954", "bader_charge_e": -1.65}, {"element": "Ga", "height_ang": 1.62, "stacking": "cubic", "neighbours_ang": "3 N at 1.947, 1 N at 1.954", "bader_charge_e": 1.66}, {"element": "N", "height_ang": 3.57, "stacking": "cubic", "neighbours_ang": "3 Ga at 1.947, 1 Ga at 1.954", "bader_charge_e": -1.66}, {"element": "Ga", "height_ang": 4.21, "stacking": "hexagonal", "neighbours_ang": "3 N at 1.947, 1 N at 1.952", "bader_charge_e": 1.66}]}, "perfect_crystal_r2SCAN": {"space_group": "P6_3mc (186)", "unstrained_cell_to_which_the_indices_refer": {"a_ang": 3.184, "b_ang": 3.184, "c_ang": 5.184, "alpha": 90.0, "beta": 90.0, "gamma": 120.0}, "bulk_modulus_at_fixed_shape_and_sites_GPa": 197, "unstrained_gap_eV": 2.37, "atoms": [{"element": "N", "neighbours_ang": "3 Ga at 1.946, 1 Ga at 1.953", "bader_charge_e": -1.67}, {"element": "Ga", "neighbours_ang": "3 N at 1.946, 1 N at 1.953", "bader_charge_e": 1.67}]}, "structure_r2SCAN": {"space_group": "P3m1 (156)", "cell_ang": [[3.184, 0.0, 0.0], [1.592, 2.757, 0.0], [0.0, 0.0, 54.448]], "atoms_ang": ["Ga 0.000 0.000 -0.006", "N 0.000 0.000 1.947", "Ga 1.592 0.919 2.587", "N 1.592 0.919 4.539", "Ga 0.000 0.000 5.179", "N 0.000 0.000 7.131", "Ga 1.592 0.919 7.771", "N 1.592 0.919 9.724", "Ga 0.000 0.000 10.364", "N 0.000 0.000 12.316", "Ga 1.592 0.919 12.956", "N 1.592 0.919 14.908", "Ga 0.000 0.000 15.548", "N 0.000 0.000 17.501", "Ga 1.592 0.919 18.141", "N 1.592 0.919 20.093", "Ga 0.000 0.000 20.733", "N 0.000 0.000 22.685", "Ga 1.592 0.919 23.324", "N 1.592 0.919 25.278", "Ga 3.184 1.838 25.920", "N 3.184 1.838 27.874", "Ga 0.000 0.000 28.515", "N 0.000 0.000 30.469", "Ga 1.592 0.919 31.112", "N 1.592 0.919 33.064", "Ga 0.000 0.000 33.704", "N 0.000 0.000 35.656", "Ga 1.592 0.919 36.296", "N 1.592 0.919 38.248", "Ga 0.000 0.000 38.888", "N 0.000 0.000 40.841", "Ga 1.592 0.919 41.481", "N 1.592 0.919 43.433", "Ga 0.000 0.000 44.073", "N 0.000 0.000 46.025", "Ga 1.592 0.919 46.665", "N 1.592 0.919 48.618", "Ga 0.000 0.000 49.258", "N 0.000 0.000 51.210", "Ga 1.592 0.919 51.850", "N 1.592 0.919 53.802"]}, "run_times": ["r²SCAN relaxation of the perfect crystal, in the DFT code (4 atoms): 12 s on 8 vCPUs (AMD EPYC).", "r²SCAN relaxation of a fault, with single points of it and of the perfect crystal, in the DFT code (42 atoms): 102 s on 16 vCPUs (AMD EPYC).", "HSE06 single points on r²SCAN's structures, in the DFT code (40 atoms): 61 s on one H200.", "PBEsol search for the perfect crystal's volume, in the DFT code (4 atoms): 4 s on 8 vCPUs (AMD EPYC).", "PBEsol single points on r²SCAN's structures, in the DFT code (42 atoms): 45 s on 16 vCPUs (AMD EPYC).", "LDA search for the perfect crystal's volume, in the DFT code (4 atoms): 4 s on 8 vCPUs (AMD EPYC).", "LDA single points on r²SCAN's structures, in the DFT code (42 atoms): 39 s on 16 vCPUs (AMD EPYC).", "TASK single points on r²SCAN's structures, in the DFT code (42 atoms): 65 s on 16 vCPUs (AMD EPYC)."]}